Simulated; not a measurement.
{"material": "amorphous Sb₃₀Te₃₈Se₃₂", "family": "selector and phase-change alloys", "design": {"base": "Te", "second": "Sb", "second_percent": 30, "third": "Se", "third_percent": 32, "fourth": null, "fourth_percent": 0}, "nominal_atomic_percent": {"Sb": 30.0, "Se": 32.0, "Te": 38.0}, "method": "One cell of this glass, which learned potentials quenched from the melt and DFT then relaxed. One cell's values scatter about the glass's. The melts were cooled under a load, which was chosen to bring six trial glasses near their measured densities. So fast a quench leaves more disorder than a real glass has, and the composition may really crystallise or unmix. The cells were relaxed in r²SCAN+rVV10 at one k-point, without spin, first by VASP and then more tightly by our DFT code, which moved this cell's atoms by up to 0.67 Å. The density, the neighbours, the spectrum and HSE06's levels are our DFT code's, of the cells as it left them. The moduli, the formation energy and any dielectric constant are VASP's, of the cells as VASP had left them. A cell counts as relaxed if no force is over 0.15 eV/Å. A learned potential proposes how the ions follow a strain or a field, and directions in which it slides are pinned. That can leave one cell's modulus a fifth too high. The moduli are Voigt's averages, an upper bound. Neighbours are counted within 0.4 Å of the sum of their covalent radii but not across four-membered rings, and their means are over the atoms. The mean bond length averages each kind of bond's median. The formation energy is from the elements' crystals and molecules, whose runs had their own cutoff and k-meshes, with no correction. The electrons' responses are plain r²SCAN's. The spectrum is our DFT code's, of independent electrons on a 2×2×2 mesh, with the empty bands raised by HSE06's shift. Tauc's line is fitted where α is 100,000 to 400,000 per cm. The index is at 1550 nm, from that spectrum alone. The index leaves out the defects' absorption, below the Tauc gap or under 0.25 eV in r²SCAN. From that cut up to the foot of the range of Tauc's fit, or to 0.2 eV above the cut if that is higher, ε₂ is capped by a curve of Tauc's form, (1 − cut/E)², which is scaled to meet the spectrum there, so that ε₂ falls to zero with no step. That shape is a choice. The cut, and the share of ε₂ that the cap keeps, are the whole glass's. A nearly gapless cell's index can be a fifth from the others'. In plain r²SCAN this cell's gap is 0.85 eV at Γ, but 0.68 eV on the spectrum's mesh, so a gap at Γ overstates its band gap.", "check_against_measurements": {"summary": "Against measurements on chalcogenide films and glasses, this method's mean error, and its root-mean-square error in a change, were: density 3% low and 4% (32 cases, and 1 with no value); Young's modulus 14% low and 20% (32 cases); index 7% high and 11% (18 cases); dielectric constant κ 4% high and 24% (8 cases, and 2 with no value); Tauc gap 22% low and 29% (27 cases). Over amorphous materials of all sorts, they were 1% high and 2% for 50 bond lengths, and 1% high and 13% for 53 coordination numbers. Between like materials the Tauc gap did no better than predicting no change. There were too few cases to judge dielectric constant κ. No formation energy or thermal conductivity was compared. The check didn't have the cap on the spectrum, or our DFT code's relaxation, spectra and levels, so the errors with those are untested.", "properties": {"density": {"bar": "met", "least_change_taken_as_resolved": "10%"}, "Young's modulus": {"bar": "missed, with an error in a change of 20%, against a bar of 13% and 44% for predicting no change", "least_change_taken_as_resolved": "22%"}, "refractive index": {"bar": "missed, with an error in a change of 11%, against a bar of 3.5% and 22% for predicting no change", "least_change_taken_as_resolved": "13%"}, "mean bond length": {"bar": "missed, with an error in a change of 2.7% among films, against a bar of 2% and 22% for predicting no change", "least_change_taken_as_resolved": "4%"}, "mean coordination number": {"bar": "missed, with an error in a change of 13% (15% among films), against a bar of 10% and 69% for predicting no change", "least_change_taken_as_resolved": "17%"}}, "failed": {"Tauc gap, between like materials": "an error in a change of 29%, against a bar of 9% and 24% for predicting no change"}}, "atoms_in_the_cell": {"Sb": 30, "Se": 32, "Te": 38}, "density_g_per_cm3": 5.489, "youngs_modulus_gpa": null, "mean_coordination": 2.44, "mean_bond_length_angstrom": 2.735, "formation_energy_ev_per_atom": -0.068, "refractive_index": 3.888, "tauc_gap_ev": 0.915, "bulk_modulus_gpa": null, "shear_modulus_gpa": null, "hse06_gap_between_levels_at_gamma_ev": 1.137, "failures": ["It gave no response to a field. As VASP had left it, its gap in r²SCAN is under 0.25 eV, which is too narrow for a finite field."], "structure_from_the_learned_potential": {"cubic_cell_side_angstrom": 14.708, "positions_angstrom": {"Sb": [[4.796, 9.604, 11.191], [2.286, 1.96, 9.841], [8.787, 14.016, 2.447], [8.082, 12.918, 5.909], [12.606, 5.823, 8.197], [4.493, 0.965, 13.349], [3.134, 12.704, 9.915], [6.395, 4.42, 12.695], [2.433, 7.888, 5.416], [14.705, 13.409, 7.664], [3.233, 3.825, 6.1], [12.254, 11.724, 5.079], [7.22, 11.585, 0.019], [8.034, 4.839, 7.784], [3.949, 0.019, 6.587], [2.166, 10.637, 0.201], [13.196, 1.219, 11.037], [4.548, 9.35, 2.467], [12.629, 7.705, 4.413], [10.197, 2.571, 14.1], [7.583, 12.195, 9.754], [1.679, 6.128, 9.094], [9.197, 14.102, 12.622], [6.635, 8.134, 6.65], [2.157, 11.962, 4.442], [0.408, 14.449, 0.027], [10.176, 0.364, 8.423], [10.447, 10.31, 1.891], [8.746, 8.302, 10.118], [14.199, 9.286, 7.409]], "Se": [[6.792, 13.675, 11.816], [5.312, 2.225, 6.047], [14.331, 9.889, 4.7], [4.303, 10.308, 4.914], [8.546, 6.587, 5.803], [14.066, 13.712, 5.161], [7.325, 10.064, 11.72], [10.427, 9.222, 4.291], [7.014, 14.2, 0.614], [11.852, 12.386, 2.57], [5.126, 11.315, 8.863], [1.998, 8.775, 2.076], [3.754, 4.291, 8.595], [12.907, 11.412, 8.177], [7.971, 11.115, 2.562], [11.809, 8.111, 7.141], [4.373, 0.32, 9.892], [6.756, 2.197, 13.919], [0.804, 0.06, 11.163], [9.678, 11.745, 13.926], [7.101, 14.681, 4.284], [4.222, 11.72, 1.45], [3.121, 6.232, 11.339], [0.513, 12.258, 1.483], [10.493, 13.87, 5.877], [7.291, 14.293, 7.975], [2.081, 11.832, 7.054], [3.581, 3.076, 12.171], [12.805, 0.922, 8.438], [1.693, 1.234, 7.155], [3.855, 11.858, 12.312], [3.341, 14.243, 4.101]], "Te": [[2.304, 4.093, 0.068], [8.146, 3.997, 3.498], [1.919, 7.009, 13.462], [10.129, 5.477, 9.584], [5.226, 5.453, 0.984], [10.627, 6.613, 1.354], [7.456, 6.954, 2.015], [0.369, 5.831, 6.054], [1.062, 4.826, 2.58], [9.069, 5.092, 13.529], [9.534, 2.056, 10.852], [13.284, 7.555, 1.543], [6.191, 6.968, 9.182], [13.437, 10.071, 14.426], [12.893, 3.546, 14.272], [12.456, 14.017, 13.851], [11.296, 5.105, 3.726], [7.04, 2.912, 10.151], [13.571, 1.082, 1.983], [13.994, 11.855, 12.294], [11.53, 8.32, 13.173], [0.69, 2.351, 3.652], [9.902, 2.139, 2.315], [1.193, 10.002, 11.087], [12.245, 3.714, 6.234], [2.972, 8.449, 8.107], [10.585, 12.881, 10.413], [11.408, 9.676, 10.808], [8.769, 9.929, 7.805], [4.671, 6.167, 5.037], [14.208, 7.969, 10.239], [7.615, 8.378, 14.325], [9.681, 2.693, 6.487], [5.6, 3.182, 2.69], [13.1, 5.524, 12.286], [14.315, 3.804, 10.285], [3.115, 1.471, 1.094], [4.674, 8.145, 13.93]]}}, "structure_relaxed_by_dft": {"cubic_cell_side_angstrom": 14.943, "positions_angstrom": {"Sb": [[4.93, 9.603, 11.507], [2.029, 1.764, 10.13], [8.883, 14.011, 2.872], [7.791, 12.929, 6.165], [12.874, 6.175, 8.11], [5.006, 1.043, 13.84], [3.211, 12.763, 10.175], [6.235, 4.462, 12.91], [2.553, 7.917, 5.758], [14.623, 13.563, 7.635], [3.332, 3.889, 6.368], [12.211, 11.958, 4.92], [7.324, 11.902, 14.895], [8.266, 4.938, 7.738], [3.872, 0.089, 6.986], [2.27, 11.238, 0.516], [13.071, 1.04, 10.905], [4.77, 9.926, 2.729], [13.073, 7.695, 3.968], [10.824, 2.655, 14.275], [7.603, 12.374, 10.01], [1.782, 6.096, 9.391], [9.376, 14.328, 12.918], [7.003, 8.373, 6.716], [2.3, 12.128, 4.633], [0.402, 14.822, 0.098], [10.062, 0.393, 8.52], [10.741, 10.555, 1.55], [8.922, 8.292, 10.287], [14.486, 9.674, 6.976]], "Se": [[6.931, 13.827, 12.149], [5.342, 2.192, 6.498], [14.371, 10.339, 4.413], [4.498, 10.699, 5.211], [8.719, 6.694, 5.781], [13.922, 13.962, 5.16], [7.426, 10.097, 11.927], [10.782, 9.007, 3.745], [7.497, 14.444, 0.621], [11.937, 12.688, 2.398], [5.192, 11.452, 9.084], [2.243, 9.346, 2.332], [3.698, 4.376, 8.913], [12.942, 11.539, 8.005], [8.29, 11.297, 2.462], [12.134, 8.223, 6.7], [4.182, 0.198, 10.453], [7.127, 2.482, 14.287], [0.444, 14.802, 11.083], [9.753, 11.849, 13.904], [6.699, 14.311, 4.247], [4.393, 12.287, 1.687], [3.115, 6.395, 11.746], [0.645, 12.858, 1.775], [10.125, 13.951, 5.762], [7.189, 14.426, 8.226], [1.779, 11.866, 7.176], [3.973, 3.144, 12.615], [12.728, 0.813, 8.321], [1.617, 1.365, 7.531], [3.903, 11.82, 12.529], [3.075, 14.62, 4.57]], "Te": [[2.413, 3.931, 0.408], [8.41, 3.791, 3.407], [1.649, 7.89, 13.208], [10.375, 5.67, 9.497], [5.175, 5.559, 1.16], [10.437, 6.68, 1.305], [7.341, 7.183, 2.138], [0.629, 5.848, 6.317], [1.37, 4.784, 2.905], [9.741, 5.225, 13.925], [9.537, 2.078, 10.938], [13.279, 7.107, 1.034], [6.503, 7.086, 9.217], [13.73, 9.999, 14.756], [13.622, 3.382, 14.324], [12.714, 14.195, 14.045], [11.685, 5.094, 3.786], [7.12, 3.248, 10.322], [13.761, 1.272, 2.02], [14.206, 12.11, 12.875], [11.851, 8.498, 13.264], [0.593, 2.336, 3.833], [10.141, 2.032, 2.08], [1.251, 9.982, 11.446], [12.596, 3.936, 6.206], [3.001, 8.499, 8.455], [10.734, 13.294, 10.581], [11.981, 9.838, 10.892], [9.083, 9.986, 8.043], [4.796, 6.217, 5.395], [14.226, 8.403, 10.054], [7.602, 8.501, 14.619], [10.072, 2.862, 6.566], [5.808, 3.399, 2.903], [13.657, 5.22, 12.239], [14.144, 3.625, 10.006], [3.261, 1.428, 1.234], [4.789, 8.511, 14.264]]}}, "structure_as_vasp_had_left_it": {"cubic_cell_side_angstrom": 14.915, "positions_angstrom": {"Sb": [[5.02, 9.646, 11.324], [2.245, 1.849, 10.079], [8.963, 14.163, 2.662], [8.002, 13.046, 6.055], [12.855, 5.976, 8.251], [4.612, 0.98, 13.624], [3.213, 12.79, 10.036], [6.389, 4.399, 12.776], [2.571, 7.925, 5.626], [14.787, 13.532, 7.679], [3.257, 3.861, 6.238], [12.231, 11.962, 5.062], [7.346, 11.772, 0.016], [8.227, 4.853, 7.822], [3.872, 0.028, 6.826], [2.282, 11.134, 0.4], [13.263, 1.226, 10.986], [4.739, 9.688, 2.598], [12.781, 7.847, 4.307], [10.279, 2.667, 14.212], [7.664, 12.426, 9.918], [1.806, 6.163, 9.281], [9.388, 14.183, 12.916], [6.948, 8.267, 6.761], [2.312, 12.034, 4.527], [0.425, 14.825, 0.111], [10.298, 0.346, 8.506], [10.621, 10.459, 1.823], [8.933, 8.327, 10.303], [14.475, 9.555, 7.25]], "Se": [[6.946, 13.826, 12.057], [5.283, 2.196, 6.385], [14.362, 9.976, 4.55], [4.48, 10.509, 5.082], [8.713, 6.622, 5.844], [14.121, 13.841, 5.17], [7.483, 10.202, 11.86], [10.557, 9.27, 4.185], [7.422, 14.382, 0.566], [12.015, 12.533, 2.501], [5.196, 11.506, 8.958], [2.19, 9.213, 2.181], [3.703, 4.407, 8.767], [13.009, 11.536, 8.148], [8.207, 11.338, 2.564], [12.097, 8.201, 7.009], [4.34, 0.202, 10.235], [6.816, 2.288, 14.164], [0.649, 0.031, 11.22], [9.799, 11.756, 14.023], [7.018, 14.681, 4.278], [4.426, 12.087, 1.636], [3.188, 6.408, 11.597], [0.674, 12.763, 1.7], [10.398, 14.002, 5.74], [7.374, 14.521, 8.103], [1.866, 11.781, 7.098], [3.629, 3.036, 12.462], [12.936, 0.896, 8.409], [1.631, 1.248, 7.381], [3.852, 11.788, 12.403], [3.23, 14.45, 4.359]], "Te": [[2.221, 3.912, 0.334], [8.05, 3.918, 3.652], [1.787, 7.902, 13.11], [10.327, 5.593, 9.601], [5.196, 5.521, 0.992], [10.736, 6.667, 1.399], [7.516, 6.9, 1.99], [0.493, 5.949, 6.216], [1.254, 4.733, 2.873], [9.138, 5.145, 13.575], [9.679, 2.017, 10.935], [13.442, 7.443, 1.421], [6.497, 7.037, 9.32], [13.77, 10.187, 14.735], [12.999, 3.61, 14.377], [12.688, 14.244, 13.958], [11.438, 5.043, 3.59], [7.174, 2.982, 10.27], [13.664, 1.205, 2.027], [14.195, 12.188, 12.78], [11.871, 8.528, 13.382], [0.476, 2.292, 3.872], [9.91, 2.271, 2.251], [1.297, 9.99, 11.36], [12.518, 3.919, 6.256], [3.069, 8.534, 8.319], [10.718, 13.086, 10.59], [11.948, 9.84, 10.96], [9.036, 9.964, 8.003], [4.782, 6.175, 5.299], [14.19, 8.268, 10.171], [7.677, 8.472, 14.57], [10.014, 2.782, 6.58], [5.577, 3.327, 2.788], [13.27, 5.509, 12.358], [14.397, 3.827, 10.321], [3.104, 1.443, 1.225], [4.861, 8.452, 14.102]]}}, "notes_on_the_results": {"why_null": "Values of youngs_modulus_gpa, bulk_modulus_gpa and shear_modulus_gpa that aren't known to be sound are left out."}, "run_times": ["melt and quench on a learned NEP in LAMMPS, and an anneal on PET-MAD-S 1.6, 6 runs (100 atoms): 874 to 1,027 s each on 4 vCPUs (AMD EPYC).", "r²SCAN+rVV10 relaxation in our DFT code, 5 runs (100 atoms): 112 to 607 s each on 8 vCPUs (AMD EPYC).", "r²SCAN optical spectrum and HSE06 levels in our DFT code, 5 runs (100 atoms): 129 to 232 s each on 16 vCPUs (AMD EPYC, Intel Xeon)."]}